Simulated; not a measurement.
{"formula": "Gd2Cl3", "space_group": "C2/m", "property": "refractive index and optical absorption", "method": {"name": "r²SCAN+rVV10 by independent particles, moved to HSE06's gap, without excitons, local fields, phonons or spin–orbit coupling", "program": "dft", "known_error": "We have no test on magnets, and in our tests on 54 other crystals with direct gaps over 1.2 eV, it missed the refractive index measured below the gap by 3% on average."}, "notes": ["In a magnet one shift for all transitions is crude, and those within an ion's own shell, which colour many such crystals, are missing. r²SCAN+rVV10 misplaces the f levels of Gd, so the transitions from or to them are unreliable.", "The onsets share the error of HSE06's gap. In our tests on 150 semiconductors to which it gave 1 to 4 eV, HSE06 missed the measured gap by 0.3 eV on average, and was up to about 1 eV too narrow in ionic ones.", "Coordinates of k are in the reciprocal axes of the conventional cell.", "The remaining notes are on the crystal's structure and ground state.", "r²SCAN+rVV10 can choose the wrong magnetic order, or give one to a crystal that really has none."], "caution": "The crystal's structure or ground state is in some doubt; see the notes after the results.", "values": {"refractive_index_at_long_wavelengths": 2.6, "electronic_permittivity": 6.77, "refractive_index_at_589_nm": 2.58, "refractive_index_at_589_nm_by_polarisation": {"at 17° from c": 2.34, "at 45° from a": 2.6, "along b": 2.78}, "birefringence_at_long_wavelengths": 0.201, "birefringence_at_589_nm": 0.443, "abbe_number": null, "onset_of_direct_absorption_at_1_per_μm_eV": 1.28, "onset_above_band_gap_eV": 0.14, "onset_of_direct_absorption_at_10_per_μm_eV": 1.58, "direct_absorption_at_589_nm_per_μm": 15, "efficiency_of_an_ideal_solar_cell_0.5_μm_thick_by_direct_absorption_percent": 27.3}, "structure": {"cell": {"a": 15.287, "b": 3.882, "c": 10.135, "beta": 117.94}, "sites": [["Gd", "4i", 0.0939, 0, 0.4517], ["Gd", "4i", 0.3624, 0, 0.2073], ["Cl", "4i", 0.1578, 0, 0.0086], ["Cl", "4i", 0.266, 0, 0.3787], ["Cl", "4i", 0.4519, 0, 0.7671]], "relaxed_in": "r²SCAN+rVV10", "starting_structure": "a measured one from the Crystallography Open Database"}, "ground_state": {"method": "r²SCAN+rVV10", "program": "dft", "energy_above_hull_meV_per_atom": 0, "magnetic_order": "antiferromagnetic"}, "notes_on_the_results": {"notes": ["Every transition is moved up by 0.51 eV, which makes the least direct gap 1.28 eV, as in HSE06. The band gap in HSE06 is 1.14 eV, and without phonons nothing is absorbed between the two.", "The transition across r²SCAN+rVV10's least direct gap, at a point near k = (0, 0.44, 0.5), is weak: its Kane energy 2|p|²/m is 0.05 eV, as a mean over polarisations. No transition at that point up to 3.0 eV higher has a mean Kane energy of 1 eV.", "Some polarisation reaches 1 per μm at 1.28 eV, and at 1.51 eV all of them do, a spread of 0.24 eV. The first polarisation lies along b and the last nearly perpendicular to the bc plane, 90° apart.", "Up to 8 eV, the mean ε₂, smoothed, has peaks of 5.3 at 1.8 eV and 6.5 at 2.5 eV.", "Light of 589 nm lies above the direct gap, so the index there is the real part of a complex one, which we haven't tested and which can change fast with the wavelength. The mean index doesn't rise from 656 nm to 486, where it is 2.94 and 2.39, so it has no Abbe number.", "Sunlight (AM1.5G) offers 42.9 mA/cm² above the band gap of 1.14 eV, of which a film 500 nm thick on a mirror, with no reflection at its front, absorbs 35.2 by direct transitions. With only the radiative loss of a perfect absorber with that gap, a film's efficiency would be 27.3%.", "The remaining notes are on the crystal's structure and ground state.", "At its size, the gap in r²SCAN+rVV10 is typically 20 to 40% too narrow, by our tests, and can be under half the real one."]}, "run_times": {"this_property": ["HSE06 single point with band energies (10 atoms, 36 k-points, bands at 7 k-points, spin-polarised): 1.9 min on 16 vCPUs (AMD EPYC).", "PBEsol+U single point, 2 runs (10 atoms, 16 k-points, spin-polarised): 12 to 13 s each on 4 vCPUs (AMD EPYC).", "PBEsol+U search for the lowest filling of the orbitals (10 atoms, 16 k-points, spin-polarised, light settings): 39 s on 4 vCPUs (AMD EPYC).", "HSE06 single point with band energies (10 atoms, 36 k-points, bands at 7 k-points, spin-polarised): 5.0 min on 16 vCPUs (AMD EPYC).", "r²SCAN+rVV10 single point with independent-particle optics, 2 runs (10 atoms, 192 k-points, spin-polarised): 1.9 min (1 k-point for the optics, 64 empty bands) and 17 min (97 empty bands) on 16 vCPUs (AMD EPYC).", "Together these used 6.9 vCPU-hours."]}}